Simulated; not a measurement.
{"formula": "MnTiO3", "space_group": "R-3", "property": "the optical frequencies, with the atoms that move in each", "method": {"name": "lattice dynamics at Γ, starting from the crystal as relaxed in revPBE", "program": "our DFT code", "run_in": "revPBE", "as_run": ["Our DFT code calculated the vibrations at Γ by perturbation theory in revPBE, for the relaxed crystal, in its magnetic order."], "in_general": "The harmonic frequencies at the zone centre of the primitive cell are calculated in the ground state's own method and magnetic order, for a metal or an insulator. They leave out the longitudinal shift, anharmonicity and the rest of the zone, so they can't show that a crystal is stable. Against 15 or more crystals' measurements, r²SCAN's and HSE06's highest frequency was typically 2 or 3% off, more if soft. Our DFT code gives the force constants, or VASP the forces on displaced atoms, from which our own scripts take them. The scripts impose the crystal's symmetry and the acoustic sum rule, and find the modes."}, "notes": ["Our DFT code calculated the vibrations at Γ by perturbation theory in revPBE, for the relaxed crystal, in its magnetic order."], "values": {"lowest_optical_vibration_at_Γ_in_cm⁻¹": 140, "highest_vibration_at_Γ_without_the_longitudinal_shift_in_cm⁻¹": 623}, "structure": {"cell": {"a": 5.175, "c": 14.468}, "sites": [["Mn", "6c", 0, 0, 0.1424], ["Ti", "6c", 0, 0, 0.3539], ["O", "18f", 0.0136, 0.3723, 0.9222]], "relaxed_in": "revPBE", "starting_structure": "a measured one from the Crystallography Open Database"}, "notes_on_the_results": {"notes": ["Optical vibrations at Γ in cm⁻¹, each with the element that has the largest share of its kinetic energy: 140 (90% Mn), 167 (×2, 90% Mn), 183 (×2, 58% Mn), 191 (54% Mn), 219 (89% Ti), 241 (×2, 91% O), 247 (×2, 71% O), 292 (×2, 51% O), 337 (79% O), 339 (99% O), 371 (×2, 91% O), 428 (53% O), 429 (×2, 67% O), 429 (100% O), 467 (×2, 86% O), 546 (×2, 85% O), 606 (98% O), 623 (94% O). In a polar crystal these are the transverse frequencies.", "Each element's frequency in cm⁻¹, if one of its atoms moved in every primitive cell, all in step, with the other atoms held, as a root mean square over sites and directions: Mn 170, Ti 313 and O 401. The root mean square of all the frequencies at Γ, with the three acoustic ones as zero, is 349 cm⁻¹."]}, "run_times": {"this_calculation": ["Our DFT code, revPBE DFPT Γ-point phonons with their ground state (10 atoms, 162 k-points, spin-polarised): 2.2 min on 16 vCPUs (Intel Xeon)."]}}